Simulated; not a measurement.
{"formula": "CuAuSbTe", "space_group": "R-3m", "property": "Mössbauer parameters", "of": {"nucleus": "197Au"}, "method": {"name": "r²SCAN", "program": "dft", "known_error": "Those of linear gold(I) were 11 to 38% too small, and those of square-planar gold(III) up to 1.9 mm/s off, most of all where the measured one is near zero."}, "notes": ["Spin–orbit coupling is left out, which can move the gradients at and beside Au, Sb and Te. In our tests it moved some heavy elements' by next to nothing, and Bi's in Bi₂Se₃ by over half.", "The line was fitted to shifts from −1.47 to +2.45 mm/s, so one outside that range may be further off."], "values": {"sites": {"Au": {"isomer_shift_mm_per_s": null, "quadrupole_splitting_mm_per_s": -0.02}}}, "structure": {"cell": {"a": 4.102, "c": 39.198}, "sites": [["Cu", "6c", 0, 0, 0.1849], ["Au", "6c", 0, 0, 0.3122], ["Sb", "6c", 0, 0, 0.3881], ["Te", "6c", 0, 0, 0.1197]], "relaxed_in": "r²SCAN", "starting_structure": "a calculated one from the Alexandria database"}, "ground_state": {"method": "r²SCAN", "program": "dft", "energy_above_hull_meV_per_atom": 105, "magnetic_order": "none"}, "notes_on_the_results": {"notes": ["The parameters are for atoms at rest. Velocities are for the γ ray of 77.3 keV. The splitting has the sign of eQVzz, for the ground level's tabulated quadrupole moment Q of +547 mb (Stone, IAEA, INDC(NDS)-0833, 2021).", "At Au the isomer shift comes out as +2.89 mm/s.", "At Au, a coarser mesh of k-points changes the quadrupole splitting by 0.01 mm/s.", "So its gradient, in 10²¹ V/m², isn't given as a value: Vzz = −0.21 along c (towards a neighbouring Sb) and η = 0.", "By Löwdin's projections in the DFT code, Au's d orbitals hold 9.63 electrons, and dxy + dx²−y² − (dxz + dyz)/2 − dz² is +0.04, with z along the axis of Vzz. These counts move charge from anions to cations, so they compare only between sites with like neighbours, and to about 0.03 electron. A positive imbalance makes Vzz more positive, but uneven p orbitals, which aren't counted, often outweigh it.", "The isomer shift is against a source in Pt, from the density at the nucleus by a straight line that is fitted to the measured shifts of 12 sites. It misses those by nearly a fifth of their range, so the shift isn't given as a value."]}, "run_times": {"this_property": ["r²SCAN single point with electric field gradients (8 atoms, 2,000 k-points): 2.6 min on 4 vCPUs (Intel Xeon).", "r²SCAN single point with electric field gradients on a coarser k-mesh as a check (8 atoms, 1,024 k-points): 34 s on 4 vCPUs (Intel Xeon).", "r²SCAN single point (8 atoms, 432 k-points): 24 s on 4 vCPUs (Intel Xeon).", "Together these used 14 vCPU-minutes."]}}